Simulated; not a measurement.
{"formula": "ZrIr3", "space_group": "Pm-3m", "property": "orbital make-up of the electronic states", "method": {"name": "r²SCAN, with Löwdin's projections of the states", "program": "our DFT code", "known_error": "In our tests on 61 crystals, our DFT code and VASP agreed within 0.05 eV on a centre and 1 point on a share nine times in ten, but another choice of orbitals often changes a share by 10 to 60% of itself, and typically moves a centre by 0.1 eV, or by 0.3 for an early metal's d and 0.7 for a metal's p."}, "notes": ["Our DFT code projects the states on free atoms' orbitals, made orthogonal by Löwdin's method, and our own script averages over energy, so counts and shares are approximate.", "A shell's centre is the mean energy of the middle 80% of its filled states, over all its element's atoms, and its marks are the means around their 10% and 90% points. Its count includes its share of the bonds, so a formally empty shell has one too.", "Energies are from the Fermi level, and states are counted down to −12 eV, or −17 for Zr 4d. A shell may have gaps between its marks, so its centre is a mean and needn't be a level. Weight in a distant band can pull a mark far out, and the centre too.", "Densities of states are of both spins, and are converged to about 5%, except beside narrow peaks and in dips. Those at the Fermi level are averaged over about 0.1 eV, so beside a steep edge they take in its tail.", "The rest of the states lies in shells that aren't named, such as most elements' outer s, or in no orbital, as between the atoms. Most metals' empty p shells aren't projected on, so their neighbours' counts and shares take in part of that weight.", "These states are calculated without spin–orbit coupling, which would split Ir 5d."], "values": {"filled_shells": {"Zr 4d": {"electrons_per_atom": 3.1, "centre_eV": -3.21, "lower_mark_eV": -5.8, "upper_mark_eV": -0.6}, "Ir 5d": {"electrons_per_atom": 7.9, "centre_eV": -3.0, "lower_mark_eV": -5.4, "upper_mark_eV": -0.8}}, "states_at_the_fermi_level_per_eV_per_atom": 0.63, "mean_states_per_eV_per_atom_in_ranges_from_the_fermi_level": {"−1.5 to 0 eV": 1.11, "−0.3 to 0 eV": 0.85, "0 to 0.3 eV": 0.52, "0 to 1.5 eV": 0.43}, "shares_at_the_fermi_level_percent": {"Ir 5d": 73, "Zr 4d": 12, "the rest": 15}, "states_at_the_fermi_level_per_eV_per_atom_of_its_element": {"Zr 4d": 0.3, "Ir 5d": 0.61}}, "structure": {"cell": {"a": 3.955}, "sites": [["Zr", "1a", 0, 0, 0], ["Ir", "3c", 0, 0.5, 0.5]], "relaxed_in": "r²SCAN", "starting_structure": "a measured one from the Crystallography Open Database"}, "ground_state": {"method": "r²SCAN", "program": "our DFT code", "energy_above_hull_meV_per_atom": 0, "magnetic_order": "none"}, "notes_on_the_results": {"notes": ["Within 1.5 eV of the Fermi level the density of states, per eV and atom and averaged over about 0.1 eV, is highest (1.61) at −1.15 eV. Within 1.5 eV of the Fermi level it is lowest (0.33) at +0.65 eV."]}, "run_times": {"this_property": ["Our DFT code, r²SCAN single point with density of states (4 atoms, 9×9×9 k-mesh, 17×17×17 k-mesh for the density of states): 11 s on 4 vCPUs (Intel Xeon)."]}}